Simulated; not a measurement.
{"molecule": "NiH(dmap)", "what": "The cross section and rate for the ionisation of (1-dimethylamino-2-propoxo)hydridonickel by electrons, with its polarisability, in the gas", "formula": "C5H13NNiO", "ligands": {"dmap": "1-dimethylamino-2-propoxo"}, "about": "Each species is calculated as one molecule in vacuum, in its lowest form found. Molecules are chosen to fill series, and some have never been made.", "series": ["The ions of Ni(dmap)X, in the gas", "The ions of NiHX, in the gas", "The ions of NiH₂₋ₙ(dmap)ₙ, in the gas"], "method": {"structure": "The lowest form found of the neutral, a triplet, from starts that the learned potential OrbMol-v2 proposed. It was relaxed in ωB97X-D3(BJ), in PySCF.", "cross_section": "The binary-encounter-Bethe (BEB) model of Kim and Rudd (Phys. Rev. A 50, 3954), a formula with no fitted constant, on the binding and kinetic energies of Hartree–Fock orbitals from PySCF 2.15.1. Those are in def2-TZVP. The level with the largest share (77%) of the orbital that ωB97X-D3(BJ)'s ion lacks is moved to ωB97M-V's vertical ionisation energy, as is any that lies above that, and the others keep Hartree–Fock's energies, which are often too deep. The rates depend strongly on those levels, so they're rougher than the peak. It's the total over all the ions that a collision gives, but leaves out excitation followed by autoionisation. Orbitals of like energies are listed together. Atoms beyond Ne have that basis uncontracted, and SBKJC core potentials, after Huo and Kim (Chem. Phys. Lett. 319, 576). Ionisation from those cores is left out.", "on_G₀W₀'s_levels": "The same sum, on ωB97X-D3(BJ)'s orbitals in that basis, with their binding energies from PySCF's G₀W₀ (density-fitted, by analytic continuation), and with no level moved. Each estimates a band of the photoelectron spectrum, without spin–orbit coupling, though beyond about 20 eV a real band often breaks up into satellites. Levels that DFT puts deeper than 40 eV only keep DFT's energies, and are marked so. A level's make-up is Löwdin's, in the free atoms' orbitals. Each spin has levels of its own, which only roughly stand for the ion's multiplets.", "dipole_and_polarisability": "ωB97M-V without its VV10 term, in PySCF, with all electrons in x2c-TZVPPall and diffuse functions. The polarisability is the electronic part alone, from the dipole in small static fields."}, "checks_against_measurements": ["On 1 measured peak cross section of a transition metal's compound, BEB on Hartree–Fock's levels is off by 0.30 Å² (2.0%), but that is too few to judge. BEB on G₀W₀'s levels is off by 9.7%.", "The rates, and the cross sections away from the peak, aren't checked.", "On 23 measured first photoelectron bands of transition metals' compounds (mostly closed shells), G₀W₀ is off by a mean of 0.25 eV (2.6%) and at most 0.7 eV, which passes the limit of 5% that was set beforehand. Their deeper levels aren't checked.", "On 16 measured polarisabilities (of hydrides, halides, three metallocenes and OsO4), ωB97M-V is off by a mean of 0.31 Å³ (3.6%), which passes the limit of 6% that was set beforehand, as do its trends. It had no case like this one, so this counts as unchecked."], "doubts": ["Some of these results are doubtful; see the notes after them."], "vertical_ionisation_energy_eV": {"ωB97M-V": 8.52, "PBE0-D3(BJ)": 8.26, "r²SCAN-D4": 7.82, "B2GP-PLYP-D3(BJ)": 8.73}, "Hartree–Fock_orbitals_[binding_eV,kinetic_eV,electrons]": [[9.9, 32.6, 1, "moved to the ionisation energy"], [10.5, 42.1, 2], [10.6, 57.4, 1], [10.8, 63.8, 1], [11.1, 60.0, 1], [11.9, 42.9, 2], [13.5, 40.8, 3], [13.5, 58.2, 1], [14.0, 45.5, 2], [14.4, 35.4, 2], [14.7, 32.2, 2], [15.2, 58.1, 1], [15.2, 108.2, 1], [15.4, 37.0, 2], [15.5, 79.8, 1], [15.6, 40.9, 1], [15.9, 162.9, 1], [16.2, 130.7, 1], [16.6, 133.3, 1], [16.7, 54.5, 1], [17.3, 84.6, 2], [17.9, 59.2, 1], [17.9, 119.0, 1], [18.1, 180.3, 1], [18.3, 39.0, 1], [18.4, 136.2, 1], [18.7, 170.3, 1], [18.8, 30.6, 1], [19.0, 114.2, 1], [19.9, 189.7, 1], [20.0, 216.3, 1], [21.1, 40.0, 1], [21.4, 76.9, 1], [23.0, 40.7, 2], [25.8, 37.2, 2], [26.7, 36.8, 2], [27.8, 42.2, 2], [34.1, 56.9, 2], [35.1, 57.0, 2], [85.3, 125.7, 3], [92.4, 127.6, 3], [132.0, 66.3, 1], [137.9, 66.9, 1], [306.3, 436.0, 10], [424.5, 601.9, 2], [557.2, 794.4, 2]], "BEB_cross_section_Å²": {"10 eV": 0.144, "12 eV": 0.616, "15 eV": 1.96, "20 eV": 5.43, "30 eV": 11.1, "50 eV": 16.6, "70 eV": 18.2, "100 eV": 18.4, "200 eV": 15.5, "500 eV": 9.64, "1000 eV": 6.0}, "its_peak": {"eV": 86, "Å²": 18.5}, "BEB_rate_coefficient_for_Maxwellian_electrons_m³_per_s": {"kT = 2 eV": {"value": 3.7e-16, "with_the_methods'_highest_and_lowest_ionisation_energies": [3.5e-16, 4.7e-16]}, "kT = 3 eV": {"value": 3e-15, "with_the_methods'_highest_and_lowest_ionisation_energies": [2.9e-15, 3.3e-15]}, "kT = 5 eV": {"value": 2e-14, "with_the_methods'_highest_and_lowest_ionisation_energies": [2e-14, 2.1e-14]}, "kT = 10 eV": {"value": 1.1e-13, "with_the_methods'_highest_and_lowest_ionisation_energies": [1.1e-13, 1.1e-13]}}, "on_G₀W₀'s_levels": {"G₀W₀_levels_[binding_eV,kinetic_eV,electrons,make-up]": [[8.7, 76.7, 1, "34% H 1s, 21% N 2p"], [9.2, 50.0, 1, "56% O 2p, 28% H 1s"], [9.3, 78.1, 2, "63% O 2p"], [9.6, 54.8, 1, "58% O 2p, 24% H 1s"], [9.7, 103.5, 1, "38% Ni 3d, 33% H 1s"], [10.2, 209.1, 1, "81% Ni 3d"], [10.4, 114.3, 1, "38% Ni 3d, 34% N 2p"], [10.5, 174.5, 1, "68% Ni 3d"], [10.6, 76.7, 1, "25% H 1s, 24% N 2p"], [11.3, 140.1, 1, "54% Ni 3d, 22% C 2p"], [11.4, 178.9, 1, "63% Ni 3d"], [11.6, 233.4, 1, "95% Ni 3d"], [12.3, 133.4, 1, "47% Ni 3d, 31% C 2p"], [12.4, 62.7, 1, "47% C 2p, 27% H 1s"], [12.6, 49.9, 1, "41% C 2p, 31% H 1s"], [12.6, 114.2, 1, "38% Ni 3d, 28% C 2p"], [12.9, 45.4, 1, "47% C 2p, 27% H 1s"], [13.2, 48.2, 1, "47% C 2p, 25% H 1s"], [13.3, 145.8, 1, "53% Ni 3d, 21% C 2p"], [13.3, 180.6, 1, "71% Ni 3d"], [13.4, 66.7, 2, "46% C 2p, 24% H 1s"], [13.6, 40.1, 1, "56% C 2p, 25% H 1s"], [13.9, 32.2, 1, "55% C 2p, 37% H 1s"], [13.9, 40.1, 1, "52% C 2p, 35% H 1s"], [14.4, 35.2, 1, "57% C 2p, 27% H 1s"], [14.4, 44.5, 1, "54% C 2p, 25% H 1s"], [14.8, 30.6, 2, "59% C 2p, 36% H 1s"], [14.8, 40.4, 1, "53% C 2p, 22% H 1s"], [14.9, 73.0, 1, "41% C 2p"], [15.7, 36.3, 1, "49% C 2p, 21% H 1s"], [15.8, 43.4, 1, "47% C 2p"], [16.4, 38.3, 1, "45% C 2p"], [16.4, 43.0, 1, "43% C 2p"], [16.9, 32.8, 2, "50% C 2p, 21% N 2p"], [17.2, 28.2, 1, "51% C 2p, 21% N 2p"], [17.3, 31.2, 1, "49% C 2p, 23% N 2p"], [19.0, 41.1, 2, "30% C 2p, 26% H 1s"], [20.7, 40.4, 2, "32% H 1s, 28% C 2s"], [22.9, 38.2, 2, "46% C 2s, 27% H 1s"], [23.7, 37.9, 2, "46% C 2s, 30% H 1s"], [24.2, 43.9, 2, "46% C 2s"], [29.0, 62.3, 2, "40% O 2s"], [29.8, 51.2, 1, "28% N 2s, 27% C 2s"], [29.9, 52.8, 1, "26% C 2s, 26% N 2s"], [73.6, 125.4, 3, "100% Ni 3p", "DFT's"], [76.4, 126.6, 3, "100% Ni 3p", "DFT's"], [114.7, 66.0, 1, "99% Ni 3s", "DFT's"], [117.3, 66.4, 1, "99% Ni 3s", "DFT's"], [280.4, 435.5, 10, "99% C 1s", "DFT's"], [393.6, 601.4, 2, "100% N 1s", "DFT's"], [521.5, 793.9, 2, "100% O 1s", "DFT's"]], "BEB_cross_section_Å²": {"10 eV": 0.199, "12 eV": 0.932, "15 eV": 2.68, "20 eV": 6.82, "30 eV": 13.4, "50 eV": 19.5, "70 eV": 21.2, "100 eV": 21.4, "200 eV": 18.1, "500 eV": 11.3, "1000 eV": 7.04}, "its_peak": {"eV": 86, "Å²": 21.5}, "BEB_rate_coefficient_for_Maxwellian_electrons_m³_per_s": {"kT = 2 eV": 5.1e-16, "kT = 3 eV": 3.9e-15, "kT = 5 eV": 2.5e-14, "kT = 10 eV": 1.4e-13}, "agreement": "Its first level, at 8.74 eV, is 3% above ωB97M-V's vertical ionisation energy. Its peak is 17% above that on Hartree–Fock's levels, and its rate at kT = 3 eV is 32% above theirs."}, "in_ωB97M-V": {"dipole_moment_D": 4.47, "mean_polarisability_Å³": 15.4}, "atoms_in_ωB97X-D3(BJ)_Å": "Ni 0.000 0.000 0.000; H 1.167 0.487 0.915; O -1.748 -0.150 -0.456; C -2.256 -1.455 -0.498; C -3.363 -1.574 -1.541; C -1.110 -2.429 -0.804; N 0.076 -2.080 0.007; C -0.082 -2.490 1.409; C 1.310 -2.639 -0.550; H -2.693 -1.719 0.490; H -2.973 -1.308 -2.537; H -4.178 -0.877 -1.298; H -3.775 -2.596 -1.582; H -0.828 -2.303 -1.862; H -1.396 -3.487 -0.647; H 0.784 -2.139 1.987; H -0.161 -3.590 1.493; H -0.986 -2.033 1.833; H 2.166 -2.296 0.049; H 1.288 -3.745 -0.551; H 1.442 -2.288 -1.584", "notes_on_the_results": {"doubts": ["In ωB97M-V, NiH(dmap)⁺ at the neutral's structure is a mixture of spins (⟨S²⟩ is 1.02, against 0.75 for a pure doublet), and no energy is corrected for that."]}, "run_times": ["ωB97X-D3(BJ) relaxations of a neutral species, with its vibrations, and its single points in four functionals and with spin–orbit coupling, and its ions at that structure, its Hartree–Fock orbitals and its dipole in small fields, in PySCF (21 atoms): 2,823 s on 8 vCPUs (Intel Xeon).", "ωB97X-D3(BJ) single points of a neutral and its cation, with the neutral's Hartree–Fock orbitals and G0W0 levels, in PySCF (21 atoms): 528 s on 8 vCPUs (AMD EPYC)."]}